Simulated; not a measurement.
{"formula": "Zr2Ti3Al", "space_group": "P-62c", "property": "electric field gradients and quadrupole couplings", "method": {"name": "r²SCAN", "program": "dft", "known_error": "In our tests on 74 crystals, 83 quadrupole couplings of various elements lay typically 10% from the measured ones, and within 25% four times in five, though small ones can be far off."}, "notes": ["The gradients are for atoms at rest. Vzz is the tensor's principal value of largest size. A coupling is the size of eQVzz/h, for the isotope's tabulated quadrupole moment Q (Stone, IAEA, INDC(NDS)-0833, 2021)."], "caution": "Some of these results are doubtful; see the notes after them.", "structure": {"cell": {"a": 5.307, "c": 9.366}, "sites": [["Zr", "4f", "1/3", "2/3", 0.0294], ["Ti", "6h", 0.3385, 0.0803, 0.25], ["Al", "2a", 0, 0, 0]], "relaxed_in": "r²SCAN", "starting_structure": "a guess, made by putting other elements into another crystal's structure, and relaxing or resizing it with learned potentials"}, "values": {"sites": {"Zr": {"Vzz_1e21_V_per_m2": 1.6, "asymmetry": 0.0, "isotope": "91Zr", "quadrupole_coupling_size_MHz": 6.81, "highest_NQR_line_MHz": 2.04}, "Ti": {"Vzz_1e21_V_per_m2": 4.12, "asymmetry": 0.11, "isotope": "49Ti", "quadrupole_coupling_size_MHz": 24.6, "highest_NQR_line_MHz": 5.27}, "Al": {"Vzz_1e21_V_per_m2": -0.8, "asymmetry": 0.0, "Vzz_axis": "along c", "isotope": "27Al", "quadrupole_coupling_size_MHz": 2.82, "highest_NQR_line_MHz": 0.847}}}, "ground_state": {"method": "r²SCAN", "program": "dft", "energy_above_hull_meV_per_atom": 27, "magnetic_order": "none"}, "notes_on_the_results": {"notes": ["By Löwdin's projections, Al's p orbital along the axis of Vzz holds 0.95 electrons, and the two across it 0.91 each on average. These counts move charge from anions to cations, so they compare only between sites with like neighbours, and to about 0.03 electron. In our tests an imbalance of under 0.2 electron followed the gradient poorly.", "At Zr and Ti, a coarser mesh of k-points may change the gradient by up to a quarter, or by 0.04 × 10²¹ V/m² where it is small."]}, "run_times": {"this_property": ["r²SCAN single point with electric field gradients (12 atoms, 1,008 k-points): 11 s on 16 vCPUs (AMD EPYC).", "r²SCAN single point with electric field gradients (12 atoms, 600 k-points): 28 s on 4 vCPUs (AMD EPYC).", "r²SCAN single point (12 atoms, 600 k-points): 39 s on 4 vCPUs (AMD EPYC).", "Together these used 7.4 vCPU-minutes."]}}